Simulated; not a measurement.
{"formula": "AuP3", "space_group": "Pmmn", "property": "orbital make-up of the electronic states", "method": {"name": "r²SCAN, with Löwdin's projections of the states", "program": "our DFT code", "known_error": "In our tests on 61 crystals, our DFT code and VASP agreed within 0.05 eV on a centre and 1 point on a share nine times in ten, but another choice of orbitals often changes a share by 10 to 60% of itself, and typically moves a centre by 0.1 eV, or by 0.3 for an early metal's d and 0.7 for a metal's p."}, "notes": ["Our DFT code projects the states on free atoms' orbitals, made orthogonal by Löwdin's method, and our own script averages over energy, so counts and shares are approximate.", "A shell's centre is the mean energy of the middle 80% of its filled states, over all its element's atoms, and its marks are the means around their 10% and 90% points. Its count includes its share of the bonds, so a formally empty shell has one too.", "Energies are from the Fermi level, and states are counted down to −12 eV, or −17 for P 3p. A shell may have gaps between its marks, so its centre is a mean and needn't be a level. Weight in a distant band can pull a mark far out, and the centre too.", "Densities of states are of both spins, and are converged to about 5%, except beside narrow peaks and in dips. Those at the Fermi level are averaged over about 0.1 eV, so beside a steep edge they take in its tail.", "The rest of the states lies in shells that aren't named, such as most elements' outer s, or in no orbital, as between the atoms. Most metals' empty p shells aren't projected on, so their neighbours' counts and shares take in part of that weight.", "These states are calculated without spin–orbit coupling, which would split Au 5d."], "structure": {"origin_choice": 2, "cell": {"a": 3.764, "b": 7.458, "c": 5.526}, "sites": [["Au", "2a", 0.25, 0.25, 0.102], ["P", "2b", 0.25, 0.75, 0.174], ["P", "4e", 0.25, 0.0016, 0.3773]], "relaxed_in": "r²SCAN", "starting_structure": "a calculated one from the Alexandria database"}, "values": {"filled_shells": {"Au 5d": {"electrons_per_atom": 9.5, "centre_eV": -5.12, "lower_mark_eV": -6.7, "upper_mark_eV": -2.5}, "P 3p": {"electrons_per_atom": 3.5, "centre_eV": -5.11, "lower_mark_eV": -10.1, "upper_mark_eV": -1.2}}, "states_at_the_fermi_level_per_eV_per_atom": 0.21, "mean_states_per_eV_per_atom_in_ranges_from_the_fermi_level": {"−1.5 to 0 eV": 0.34, "−0.3 to 0 eV": 0.23, "0 to 0.3 eV": 0.2, "0 to 1.5 eV": 0.18}, "shares_at_the_fermi_level_percent": {"P 3p": 67, "Au 5d": 11, "the rest": 22}, "states_at_the_fermi_level_per_eV_per_atom_of_its_element": {"Au 5d": 0.093, "P 3p": 0.19}}, "ground_state": {"method": "r²SCAN", "program": "our DFT code", "energy_above_hull_meV_per_atom": 99, "magnetic_order": "none"}, "notes_on_the_results": {"notes": ["Within 1.5 eV of the Fermi level the density of states, per eV and atom and averaged over about 0.1 eV, is highest (0.50) at the lower end of that range. Within 1.5 eV of the Fermi level it is lowest (0.097) at +1.00 eV."]}, "run_times": {"this_property": ["Our DFT code, r²SCAN single point with density of states (8 atoms, 350 k-points, 1,944-point k-mesh for the density of states): 15 s on 16 vCPUs (AMD EPYC)."]}}